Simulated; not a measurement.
{"series": "Core levels of the products of the adsorption of light diatomic gases on bare Al(111)", "what_changes": "the molecule", "about": "These values are gathered from the members' own records, and the series may have further members that aren't given here. A pair of members is compared in the methods that have both. The methods disagree on it if two put it in opposite orders, each by more than any stated margin, and it's otherwise too close to tell if one is within that margin. Signs are counted likewise. A percentage is null where the mean size is within the margin. Agreement between methods doesn't show that they're right.", "quantities": [{"quantity": "O 1s binding energy from the Fermi level, in eV", "methods_and_checks": ["Plane-wave PAW DFT in VASP 6.6.1, as the difference of total energies with and without a core hole, corrected on a surface for the hole's periodic images. Each functional takes the same structure, which r²SCAN+rVV10 in our DFT code relaxed, mostly from a learned potential's proposal. Each element's binding energies are tied to one measured line, so the functionals' agreement on their size shows little, and it's their changes between members that test them. The runs have a frozen core, and on our test molecules r²SCAN's 2p shifts of Al, Si, P and S were on average 6 to 7% larger than all-electron PySCF's, by up to 0.6 eV, and some metals' were off by as large a share or more. A small shift whose initial- and final-state parts nearly cancel can be off by a larger one. A member with unlike atoms of an element gives the sort that its note names. Unless the quantity names an element, that atom can be of another element from one member to the next, as the one that binds comes first. Outside metals each face has its own zero, its vacuum level, so a change of binding energy between faces includes that of their potentials, and spectra wouldn't show it as it stands. Members can differ in their site and coverage, and their own records have the known errors."], "members": [{"member": "NO", "note": "1s of O, bonded to 3 Al of the surface; its sort is unchecked against measurements", "r²SCAN": 530.95, "RPBE": 530.88, "PBEsol": 531.09}, {"member": "O2", "note": "1s of O, bonded to 3 Al of the surface; its sort is unchecked against measurements", "r²SCAN": 531.0, "RPBE": 530.92, "PBEsol": 531.13}], "agreement": {"margin": 0.1, "all methods": {"on_each_member's_sign": {"agree": 2, "disagree": 0}, "on_each_pair's_order": {"agree": 0, "disagree": 0, "too_close_to_tell": 1}}, "RPBE against r²SCAN": {"on_each_member's_sign": {"agree": 2, "disagree": 0}, "on_each_pair's_order": {"agree": 0, "disagree": 0, "too_close_to_tell": 1}, "mean_difference": -0.075, "mean_absolute_difference_as_percent_of_the_mean_size": 0.0, "mean_absolute_difference_in_changes_between_members_as_percent_of_their_mean_size": null}, "PBEsol against r²SCAN": {"on_each_member's_sign": {"agree": 2, "disagree": 0}, "on_each_pair's_order": {"agree": 0, "disagree": 0, "too_close_to_tell": 1}, "mean_difference": 0.135, "mean_absolute_difference_as_percent_of_the_mean_size": 0.0, "mean_absolute_difference_in_changes_between_members_as_percent_of_their_mean_size": null}}}, {"quantity": "shift from the substrate's own line, of a surface atom that the species has changed, in eV", "methods_and_checks": ["Plane-wave PAW DFT in VASP 6.6.1, as the difference of total energies with and without a core hole, corrected on a surface for the hole's periodic images. Each functional takes the same structure, which r²SCAN+rVV10 in our DFT code relaxed, mostly from a learned potential's proposal. Each element's binding energies are tied to one measured line, so the functionals' agreement on their size shows little, and it's their changes between members that test them. The runs have a frozen core, and on our test molecules r²SCAN's 2p shifts of Al, Si, P and S were on average 6 to 7% larger than all-electron PySCF's, by up to 0.6 eV, and some metals' were off by as large a share or more. A small shift whose initial- and final-state parts nearly cancel can be off by a larger one. A member with unlike atoms of an element gives the sort that its note names. Unless the quantity names an element, that atom can be of another element from one member to the next, as the one that binds comes first. Outside metals each face has its own zero, its vacuum level, so a change of binding energy between faces includes that of their potentials, and spectra wouldn't show it as it stands. Members can differ in their site and coverage, and their own records have the known errors."], "members": [{"member": "NO", "note": "2p3/2 of surface Al bonded to 7 Al, and to N and O of the species; its sort is unchecked against measurements", "r²SCAN": 0.52, "RPBE": 0.52, "PBEsol": 0.51}, {"member": "O2", "note": "2p3/2 of surface Al bonded to 8 Al, and to 2 O of the species; its sort is unchecked against measurements", "r²SCAN": 0.96, "RPBE": 0.94, "PBEsol": 0.91}], "agreement": {"margin": 0.1, "all methods": {"on_each_member's_sign": {"agree": 2, "disagree": 0}, "on_each_pair's_order": {"agree": 1, "disagree": 0}}, "RPBE against r²SCAN": {"on_each_member's_sign": {"agree": 2, "disagree": 0}, "on_each_pair's_order": {"agree": 1, "disagree": 0}, "mean_difference": -0.01, "mean_absolute_difference_as_percent_of_the_mean_size": 1.4, "mean_absolute_difference_in_changes_between_members_as_percent_of_their_mean_size": 4.5}, "PBEsol against r²SCAN": {"on_each_member's_sign": {"agree": 2, "disagree": 0}, "on_each_pair's_order": {"agree": 1, "disagree": 0}, "mean_difference": -0.03, "mean_absolute_difference_as_percent_of_the_mean_size": 4.1, "mean_absolute_difference_in_changes_between_members_as_percent_of_their_mean_size": 9.1}}}]}